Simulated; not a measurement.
{"formula": "BaNiPtIn2", "space_group": "P4/nmm", "property": "orbital make-up of the electronic states", "method": {"name": "r²SCAN, with Löwdin's projections of the states", "program": "our DFT code", "known_error": "In our tests on 61 crystals, our DFT code and VASP agreed within 0.05 eV on a centre and 1 point on a share nine times in ten, but another choice of orbitals often changes a share by 10 to 60% of itself, and typically moves a centre by 0.1 eV, or by 0.3 for an early metal's d and 0.7 for a metal's p."}, "notes": ["Our DFT code projects the states on free atoms' orbitals, made orthogonal by Löwdin's method, and our own script averages over energy, so counts and shares are approximate.", "A shell's centre is the mean energy of the middle 80% of its filled states, over all its element's atoms, and its marks are the means around their 10% and 90% points. Its count includes its share of the bonds, so a formally empty shell has one too.", "Energies are from the Fermi level, and states are counted down to −12 eV, or −17 for Ba 5p, In 5s and In 5p. A shell may have gaps between its marks, so its centre is a mean and needn't be a level. Weight in a distant band can pull a mark far out, and the centre too.", "Densities of states are of both spins, and are converged to about 5%, except beside narrow peaks and in dips. Those at the Fermi level are averaged over about 0.1 eV, so beside a steep edge they take in its tail.", "The rest of the states lies in shells that aren't named, such as most elements' outer s, or in no orbital, as between the atoms. Most metals' empty p shells aren't projected on, so their neighbours' counts and shares take in part of that weight.", "The empty d shell of Ba is projected on for the shares, and not for the counts.", "The d shell of Ba is wide enough to take in part of the neighbours' states, so its weight at the Fermi level can be too high.", "These states are calculated without spin–orbit coupling, which would split Ba 5p, In 5p and Pt 5d."], "structure": {"origin_choice": 2, "cell": {"a": 4.675, "c": 10.732}, "sites": [["Ba", "2c", 0.25, 0.25, 0.2354], ["Ni", "2a", 0.75, 0.25, 0], ["Pt", "2c", 0.25, 0.25, 0.6369], ["In", "2b", 0.75, 0.25, 0.5], ["In", "2c", 0.25, 0.25, 0.8966]], "relaxed_in": "r²SCAN", "starting_structure": "a calculated one from the Open Quantum Materials Database"}, "values": {"filled_shells": {"Ba 5p": {"electrons_per_atom": 5.9, "centre_eV": -13.43, "lower_mark_eV": -13.6, "upper_mark_eV": -12.7}, "Ni 3d": {"electrons_per_atom": 9.0, "centre_eV": -1.35, "lower_mark_eV": -2.1, "upper_mark_eV": -0.7}, "Pt 5d": {"electrons_per_atom": 9.2, "centre_eV": -3.0, "lower_mark_eV": -4.1, "upper_mark_eV": -2.0}, "In 5s": {"electrons_per_atom": 1.4, "centre_eV": -5.61, "lower_mark_eV": -7.7, "upper_mark_eV": -1.5}, "In 5p": {"electrons_per_atom": 2.3, "centre_eV": -2.7, "lower_mark_eV": -7.0, "upper_mark_eV": -0.4}}, "states_at_the_fermi_level_per_eV_per_atom": 0.58, "mean_states_per_eV_per_atom_in_ranges_from_the_fermi_level": {"−1.5 to 0 eV": 1.15, "−0.3 to 0 eV": 0.67, "0 to 0.3 eV": 0.54, "0 to 1.5 eV": 0.52}, "shares_at_the_fermi_level_percent": {"In 5p": 37, "Ni 3d": 23, "Ba 5d": 16, "Pt 5d": 9, "In 5s": 6, "the rest": 9}, "states_at_the_fermi_level_per_eV_per_atom_of_its_element": {"Ba 5d": 0.45, "Ni 3d": 0.68, "Pt 5d": 0.27, "In 5s": 0.086, "In 5p": 0.54}}, "ground_state": {"method": "r²SCAN", "program": "our DFT code", "energy_above_hull_meV_per_atom": 99, "magnetic_order": "none"}, "notes_on_the_results": {"notes": ["Within 1.5 eV of the Fermi level the density of states, per eV and atom and averaged over about 0.1 eV, is highest (2.67) at −1.15 eV. It stays above half of that from −1.88 to −0.98 eV, which reaches beyond those 1.5 eV. Within 1.5 eV of the Fermi level it is lowest (0.42) at −0.70 eV."]}, "run_times": {"this_property": ["Our DFT code, r²SCAN single point with density of states, 2 runs (10 atoms, 256 k-points, 1,176-point k-mesh for the density of states): 18 to 23 s each on 16 vCPUs (AMD EPYC).", "Of these, the runs added for the analysis of the shells (methods run: r²SCAN) used 6.1 vCPU-minutes.", "Of these, the runs added for the analysis of the Fermi level (methods run: r²SCAN) used 4.8 vCPU-minutes.", "A calculation may also rest on runs that weren't added for it."]}}